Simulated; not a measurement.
{"formula": "LaRu2B2", "space_group": "Fddd", "property": "optical response and colour of a metal", "method": {"name": "r²SCAN", "program": "dft", "known_error": "In our tests on 21 metals, its reflectance near 633 nm missed the measured one by 4 percentage points in the median, but by 19 to 28 in copper, TiN and AuAl₂, and in an earlier test by 38 in VN."}, "notes": ["The spectrum is that of independent particles, without local fields or spin–orbit coupling. The free electrons' damping isn't calculated, but taken as 0.1 eV. The transitions between bands are smeared by 0.1 eV, and their lifetimes, which would smooth peaks and dips, are left out.", "A reflectance is a flat surface's at normal incidence, and the colour is that of its mirror reflection in daylight. They and ε are means over polarisations. The film is free-standing and has that mean ε, and the sunlight is AM1.5G. The sphere is far smaller than the wavelength, and a value for a range is a mean over photon energy.", "r²SCAN misplaces the f levels of La, so the transitions from or to them are unreliable.", "The lowest plasmon is taken as the first energy at which ε₁ rises through zero with an ε₂ under 2, or under 5 if that zero is sharp. The strongest peak of energy loss can lie far higher. Over 8 eV ε₁ often grazes zero, so the plasmon can be many eV wide, and another zero could have counted. Its energy hasn't been tested against measurement."], "values": {"unscreened_plasma_energy_of_free_electrons_eV": 2.78, "least_unscreened_plasma_energy_over_polarisations_eV": 2.13, "polarisation_of_plasmon_and_onset": "along c", "lowest_plasmon_eV": 12.16, "interband_onset_eV": null, "reflectance_percent": {"450 nm": 48, "550 nm": 52, "633 nm": 51, "650 nm": 50}, "permittivity_at_633_nm": {"ε1": 11, "ε2": 22}, "interband_ε2": {"0.5 eV": 37, "0.75 eV": 33, "1 eV": 25, "1.25 eV": 20, "1.5 eV": 19, "2 eV": 23, "3 eV": 16, "5 eV": 7.8}, "colour_CIELAB": {"L*": 77, "a*": 0, "b*": 4, "C*": 4}, "sunlight_absorbed_by_an_opaque_piece_percent": 49, "daylight_through_a_10_nm_film_percent": 22, "width_of_hyperbolic_range_eV": 0.0, "absorption_of_a_small_sphere_in_water_um2_per_um3": {"400 to 700 nm": 12, "700 to 1350 nm": 5.0}, "mean_interband_ε2_from_800_to_2500_nm": 26}, "structure": {"origin_choice": 2, "cell": {"a": 6.502, "b": 9.17, "c": 10.144}, "sites": [["La", "8a", 0.125, 0.125, 0.125], ["Ru", "16g", 0.125, 0.125, 0.4883], ["B", "16f", 0.125, 0.4471, 0.125]], "relaxed_in": "r²SCAN", "starting_structure": "a calculated one from the Open Quantum Materials Database"}, "ground_state": {"method": "r²SCAN", "program": "dft", "energy_above_hull_meV_per_atom": 0, "magnetic_order": "none"}, "notes_on_the_results": {"notes": ["The free electrons' plasma energy is 2.78 eV (2.1 along a, 3.0 along b and 3.1 along c). The plasmon is given for light polarised along c, where the crystal conducts best. That polarisation's ε₁ first rises through zero at 0.69 eV, but with an ε₂ of 25 that is too damped to count as a plasmon. The lowest zero that is sharp, or has little loss, is the plasmon at 12.16 eV.", "Up to 8 eV, the mean ε₂ of the transitions between bands has a local peak of 24 at 2.1 eV. For light polarised along c, the ε₂ of the transitions between bands is already over 1 at 0.3 eV, the lowest energy that is looked at, so no onset is given. A clear window, in which it stays under 1 just above the plasmon, is looked for only where the plasmon lies under 5 eV.", "At 633 nm, depending on the polarisation, it reflects 52% along a, 50% along b and 50% along c, a contrast of 3 points by the unrounded values.", "The absorption of a small sphere of it in water has no strong, clear peak between 0.5 and 5 eV, but rises to 55 μm² per μm³ by 5 eV. The sphere's plasmon needs ε₁ near −3.5 and a small ε₂.", "From 5.29 eV to 7.22 eV, ε₁ is negative for one polarisation and positive for another, and that is the widest of several such stretches. But to count as hyperbolic it has to be larger in size than ε₂ in both, and no such range is 0.05 eV wide. Within that stretch it comes nearest at 5.58 eV, where ε is 1.7 + 7.6i along a, −2.1 + 9.2i along b and −0.71 + 7.8i along c."]}, "run_times": {"this_property": ["r²SCAN single point with independent-particle optics (10 atoms, 8×8×8 k-mesh, 91 empty bands): 43 min on 4 vCPUs (AMD EPYC)."]}}